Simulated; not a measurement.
{"formula": "Tl5GaBr6", "space_group": "C2/m", "property": "Bader charges", "method": {"name": "r²SCAN+rVV10, with Bader's analysis of the density", "program": "our DFT code", "known_error": "In our tests on over 100 crystals, our DFT code's and VASP's mean charges of an element differed by 0.01 e in the median, and by about 0.3 e at most, in perchlorates, where our DFT code's match a calculation with all the electrons."}, "notes": ["A Bader charge is not an oxidation state: in a salt it's usually smaller, and in an alloy it also counts how the atoms share the space.", "Our own script averages the atoms' charges, and gives any maximum of the density on a bond between two like atoms of a non-metal or metalloid to those atoms.", "The values leave out spin–orbit coupling.", "The remaining notes are on the crystal's structure and ground state.", "Without spin–orbit coupling, the gap in r²SCAN+rVV10 of a halide of Tl or Pb is typically about 10% too narrow.", "With spin–orbit coupling a gap in r²SCAN+rVV10 is usually too narrow, so it needn't be nearer the real one than the gap without."], "structure": {"cell": {"a": 8.032, "b": 13.791, "c": 8.002, "beta": 109.27}, "sites": [["Tl", "2a", 0, 0, 0], ["Tl", "4g", 0, 0.3276, 0], ["Tl", "4h", 0, 0.1638, 0.5], ["Ga", "2d", 0, 0.5, 0.5], ["Br", "4i", 0.2654, 0, 0.7532], ["Br", "8j", 0.2381, 0.3399, 0.7387]], "relaxed_in": "r²SCAN+rVV10", "starting_structure": "a calculated one from the Alexandria database"}, "values": {"mean_charges_e": {"Tl": 0.67, "Ga": 0.67, "Br": -0.67}, "mean_basin_volumes_Å3": {"Tl": 32.7, "Ga": 24.9, "Br": 38.3}}, "ground_state": {"method": "r²SCAN+rVV10", "program": "our DFT code", "energy_above_hull_meV_per_atom": 70, "magnetic_order": "none"}, "run_times": {"this_property": ["Our DFT code, r²SCAN+rVV10 single point with Bader charges (12 atoms, 96 k-points): 20 s on 16 vCPUs (Intel Xeon)."]}}